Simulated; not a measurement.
{"formula": "Nb5Ga2Al", "space_group": "I4/mcm", "property": "Bader charges", "method": {"name": "r²SCAN, with Bader's analysis of the density", "program": "our DFT code", "known_error": "In our tests on over 100 crystals, our DFT code's and VASP's mean charges of an element differed by 0.01 e in the median, and by about 0.3 e at most, in perchlorates, where our DFT code's match a calculation with all the electrons."}, "notes": ["Sites are numbered by element in the order of the structure's list, and are given only where an element's atoms differ by 0.05 e or more.", "A Bader charge is not an oxidation state: in a salt it's usually smaller, and in an alloy it also counts how the atoms share the space.", "Our own script averages the atoms' charges, and gives any maximum of the density on a bond between two like atoms of a non-metal or metalloid to those atoms.", "Electrons between the atoms, as in an electride, count as an atom's unless the density has a maximum there."], "values": {"mean_charges_e": {"Nb": 0.46, "Ga": -0.94, "Al": -0.41}, "charges_of_unlike_sites_e": {"Nb1": 0.55, "Nb2": 0.43}, "mean_basin_volumes_Å3": {"Nb": 17.4, "Ga": 16.8, "Al": 16.0}}, "structure": {"cell": {"a": 6.8, "c": 11.818}, "sites": [["Nb", "4c", 0, 0, 0], ["Nb", "16l", 0.1636, 0.6636, 0.1553], ["Ga", "8h", 0.3671, 0.8671, 0], ["Al", "4a", 0, 0, 0.25]], "relaxed_in": "r²SCAN", "starting_structure": "a calculated one from the Alexandria database"}, "ground_state": {"method": "r²SCAN", "program": "our DFT code", "energy_above_hull_meV_per_atom": 46, "magnetic_order": "none"}, "run_times": {"this_property": ["Our DFT code, r²SCAN single point with Bader charges (16 atoms, 300 k-points): 2.1 min on 4 vCPUs (Intel Xeon)."]}}